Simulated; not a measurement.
{"reaction": "ZrBr4 + H2O → ZrBr3(OH) + HBr", "what": "Exchange of Br in zirconium tetrabromide with H2O, in the gas", "ligands": {"OH": "hydroxo"}, "about": "Each species is calculated as one uncharged molecule in vacuum, in its lowest form found, whatever its form in a real solid, liquid or vapour. Molecules are chosen to fill series, and some have never been made.", "series": ["Exchange of Br in MBr4 with H2O, in the gas", "Exchange of X in ZrX4 with H2O, in the gas", "Exchange of Br in ZrBr4 with a co-reactant, in the gas"], "method": {"program": "The DFT code, in Gaussian basis sets, with all electrons and scalar relativity (X2C).", "structures": "Shapes, conformers and spins were searched with the learned potential OrbMol-v2. The lowest few of each spin were then relaxed in PBE0-D3(BJ), which also gave the harmonic vibrations. That used x2c-TZVPPall on C and H, and the energies' basis on other atoms.", "energies": "Single points on those structures, each with a search for lower electronic states, in x2c-TZVPPall (quadruple zeta from K on) with added diffuse functions, and with no counterpoise correction. Open shells are unrestricted, and so is a singlet where that lowers it. Each species has the spin that is lowest in ωB97M-V, which is the main method. ωB97M(2) is a double hybrid.", "CCSD(T)": "On restricted Hartree–Fock orbitals, in x2c-TZVPPall, plus MP2's change on going to x2c-QZVPPall with added diffuse functions. Hf to Hg instead have cc-pwCVTZ-PP and cc-pwCVQZ-PP, with core potentials. The valence is correlated, with any shells just under it, and the rest is frozen. It isn't extrapolated to a complete basis.", "thermal_terms": "An ideal gas at 1 bar, of rigid rotors with PBE0-D3(BJ)'s unscaled harmonic vibrations. The entropy of modes under about 100 cm⁻¹ is damped by Grimme's formula. Only one conformer counts, so entropies and free energies of floppy molecules are rough. All the methods share these terms, and the spin–orbit shift.", "charges_and_bond_orders": "Intrinsic charges and spin populations come from the DFT code's own form of intrinsic atomic orbitals, and bond orders are Wiberg–Mayer indices in similar orbitals.", "spin_orbit_coupling": "Its shift is that of self-consistent two-component PBE0, in a triple-zeta basis with spin–orbit core potentials on heavy atoms. A light degenerate radical has its first-order lowering instead, and a free F, Cl or Br atom has its hydride's shift plus that lowering (an atom's from the DFT code's built-in PBE atom)."}, "check_against_measurements": "This reaction counts as unchecked, as the check had too few cases like it. On 30 measured exchange enthalpies (nearly all the mean, per ligand, of replacing all of a centre's halides, methyls or hydrides with HF or water), ωB97M-V is off by a mean of 5 kJ/mol (11%), and passes the marks that were set beforehand.", "check_of_the_search": "Of 139 random reactions that were searched again, with 2.5 times the effort and other random starts, 0 of 263 species and 2 of 32 saddles came out over 4 kJ/mol lower. The largest fall in a barrier was 41 kJ/mol (13%). The reaction enthalpies moved by a mean of 0.1 kJ/mol (0.04%). That leaves out 1 whose repeat hadn't ended.", "products_less_reactants": {"enthalpy_at_298_K_kJ_per_mol": {"ωB97M-V": 6.9, "PBE0-D3(BJ)": 19.1, "r²SCAN-D4": 15.9, "ωB97M(2)": 15.1, "CCSD(T)": 15.9}, "agreement": "The 5 values agree on its sign. They span 12 kJ/mol, or 175% of ωB97M-V's.", "its_parts_kJ_per_mol": {"ωB97M-V electronic energy": 17.5, "spin–orbit shift": 0.2, "PBE0-D3(BJ) zero-point energy": -10.8, "heating to 298 K": 0.0}, "PBE0-D3(BJ)_entropy_at_298_K_J_per_mol_K": 22, "ωB97M-V_Gibbs_energy_at_1_bar_kJ_per_mol": {"298 K": 0, "500 K": -6, "700 K": -13}, "D3(BJ)_dispersion's_part_of_PBE0's_value_kJ_per_mol": 4.0}, "barrier": {"path": "One step, in the reactant's spin, in which one molecule of the co-reactant binds to the centre, and passes a hydrogen to the leaving ligand's donor atom. No other mechanism was searched, and one may be faster. Any complex of the two reactants isn't calculated here. Where a Lewis acid meets a base such as NH3 or H2O, the barrier from their complex can be higher by 100 kJ/mol or more.", "search": "It's the lowest found in 16 tries with the learned potential OrbMol-v2, refined in PBE0-D3(BJ). It was followed downhill to both sides in PBE0-D3(BJ) too.", "check_against_measurements": "This kind of step is unchecked, as the check had no such case. A check on 9 measured activation energies (of β-hydride elimination from alkyls of B, Al and Ga, and of the decay of SiH4, Si2H6 and GeH4) missed its marks, as only 5 gave a saddle in PBE0. With ωB97M-V added for such saddles, 9 of the same cases give one, and ωB97M-V is off by a mean of 10 kJ/mol (6.3%), and most on Si2H6, whose saddle lies under its products. Its changes between like molecules are 83% off, and too few are clear for a verdict.", "from_the_separate_reactants_to_the_saddle_without_tunnelling": {"enthalpy_at_298_K_kJ_per_mol": {"ωB97M-V": 17.9, "PBE0-D3(BJ)": 19.0, "r²SCAN-D4": 13.6, "ωB97M(2)": 24.2, "CCSD(T)": 23.6}, "agreement": "The 5 values agree on its sign. They span 11 kJ/mol, or 59% of ωB97M-V's.", "its_parts_kJ_per_mol": {"ωB97M-V electronic energy": 30.6, "spin–orbit shift": 0.2, "PBE0-D3(BJ) zero-point energy": -9.0, "heating to 298 K": -3.9}, "PBE0-D3(BJ)_entropy_at_298_K_J_per_mol_K": -128, "ωB97M-V_Gibbs_energy_at_1_bar_kJ_per_mol": {"298 K": 56, "500 K": 83, "700 K": 108}, "D3(BJ)_dispersion's_part_of_PBE0's_value_kJ_per_mol": -8.3}, "saddle_in_PBE0-D3(BJ)": {"imaginary_wavenumber_cm⁻¹": 408, "breaking": [{"bond": "O–H", "length_Å": 1.437, "order": 0.23}, {"bond": "Zr–Br", "length_Å": 3.018, "order": 0.27}], "forming": [{"bond": "Br–H", "length_Å": 1.54, "order": 0.68}, {"bond": "Zr–O", "length_Å": 2.006, "order": 0.76}], "moving_hydrogen's_intrinsic_charge_e": 0.24, "centre's_intrinsic_charge_e": 1.25, "atoms_Å": "Zr 0.000 0.000 0.000; Br -0.731 -2.034 -1.216; Br 2.463 -0.083 -0.259; Br 0.270 2.909 0.756; Br -0.787 -0.449 2.306; O -1.045 1.276 -1.142; H -0.606 2.439 -0.420; H -1.629 1.188 -1.896"}}, "rates": {"method": "Transition-state theory for this one path, with no tunnelling or recrossing, for a free precursor molecule in 100 Pa of the co-reactant. It's capped where the step or its reverse would outrun the collisions of hard spheres 5 Å across. Where the two bind by over about 90 kJ/mol, most of the precursor can be held as their complex, and reacts more slowly than this. It's the forward rate alone, in the high-pressure limit, so a small molecule at a reactor's pressure can be far slower, and a surface far faster. The rates aren't checked against measurements, and an error of 10 kJ/mol changes one 8-fold at 300 °C. The methods share their entropies, whose error can be tenfold too, and isn't in the spread.", "200 °C": {"log10_of_the_rate_per_s": {"ωB97M-V": 1.3, "PBE0-D3(BJ)": 1.1, "r²SCAN-D4": 1.7, "ωB97M(2)": 0.6, "CCSD(T)": 0.6}, "spread_across_methods_in_powers_of_ten": 1.2, "in_ωB97M-V": {"set_by": "the saddle", "ΔH_kJ_per_mol": 19, "log10_of_the_prefactor_of_exp(−ΔH/RT)_per_s": 3.4}}, "300 °C": {"log10_of_the_rate_per_s": {"ωB97M-V": 1.7, "PBE0-D3(BJ)": 1.6, "r²SCAN-D4": 2.1, "ωB97M(2)": 1.1, "CCSD(T)": 1.2}, "spread_across_methods_in_powers_of_ten": 1.0, "in_ωB97M-V": {"set_by": "the saddle", "ΔH_kJ_per_mol": 20, "log10_of_the_prefactor_of_exp(−ΔH/RT)_per_s": 3.5}}, "400 °C": {"log10_of_the_rate_per_s": {"ωB97M-V": 2.0, "PBE0-D3(BJ)": 1.9, "r²SCAN-D4": 2.3, "ωB97M(2)": 1.5, "CCSD(T)": 1.6}, "spread_across_methods_in_powers_of_ten": 0.8, "in_ωB97M-V": {"set_by": "the saddle", "ΔH_kJ_per_mol": 21, "log10_of_the_prefactor_of_exp(−ΔH/RT)_per_s": 3.6}}}, "species": [{"species": "ZrBr4", "name": "zirconium tetrabromide", "formula": "Br4Zr", "spin": "singlet", "starts_relaxed": {"by the learned potential": 16, "by DFT, until clearly higher": 3}, "in_PBE0-D3(BJ)": {"bonds_to_the_centre": [{"ligand": "Br", "count": 4, "distances_Å": {"Zr–Br": 2.463}, "bond_order": 1.11, "relaxed_force_constant_N_per_m": 212, "ligand's_intrinsic_charge_e": -0.27}], "angles_degrees": {"Br–Zr–Br": [109, 110]}, "centre's_charge_e": {"intrinsic": 1.09, "Bader": 2.21}, "dipole_moment_D": 0.0, "highest_filled_level_eV": -8.85, "orbital_gap_eV": 6.05, "zero_point_energy_kJ_per_mol": 9.1, "entropy_at_298_K_J_per_mol_K": 397, "strongest_harmonic_infrared_bands_[cm⁻¹,km/mol]": [[317, 210]], "atoms_Å": "Zr 0.000 0.000 0.000; Br -1.632 -1.156 -1.437; Br 2.206 -0.006 -1.094; Br -0.729 2.323 0.368; Br 0.158 -1.164 2.164"}}, {"species": "H2O", "name": "water", "formula": "H2O", "smiles": "O", "spin": "singlet"}, {"species": "ZrBr3(OH)", "name": "tribromo(hydroxo)zirconium", "formula": "HBr3OZr", "spin": "singlet", "starts_relaxed": {"by the learned potential": 24, "by DFT, until clearly higher": 3}, "in_PBE0-D3(BJ)": {"bonds_to_the_centre": [{"ligand": "Br", "count": 3, "distances_Å": {"Zr–Br": 2.485}, "bond_order": 1.04, "relaxed_force_constant_N_per_m": 200, "ligand's_intrinsic_charge_e": -0.33}, {"ligand": "OH", "count": 1, "distances_Å": {"Zr–O": 1.871}, "bond_order": 1.16, "relaxed_force_constant_N_per_m": 465, "ligand's_intrinsic_charge_e": -0.29}], "angles_degrees": {"Br–Zr–Br": [110], "Br–Zr–O": [109]}, "centre's_charge_e": {"intrinsic": 1.28, "Bader": 2.36}, "dipole_moment_D": 2.79, "highest_filled_level_eV": -8.51, "orbital_gap_eV": 6.32, "zero_point_energy_kJ_per_mol": 39.1, "entropy_at_298_K_J_per_mol_K": 409, "strongest_harmonic_infrared_bands_[cm⁻¹,km/mol]": [[130, 19], [226, 239], [314, 196], [756, 165], [3987, 389]], "atoms_Å": "Zr 0.000 0.000 0.000; Br 0.357 -1.580 -1.884; Br 0.079 2.339 -0.836; Br -2.199 -0.447 1.068; O 1.355 -0.242 1.267; H 2.045 -0.367 1.913"}}, {"species": "HBr", "name": "hydrogen bromide", "formula": "HBr", "smiles": "Br", "spin": "singlet"}], "run_times": ["search over shapes, conformers and spins, with the learned potential OrbMol-v2, 4 runs (2 to 6 atoms): 10 to 33 s each on 4 vCPUs (AMD EPYC).", "PBE0-D3(BJ) relaxations and vibrations, in the DFT code (5 atoms): 418 s on 8 vCPUs (AMD EPYC).", "single points in four functionals, with PBE0's charges and bond orders, in the DFT code, 2 runs (5 to 8 atoms): 113 to 141 s each on 8 vCPUs (AMD EPYC).", "PBE0-D3(BJ) relaxations and vibrations, in the DFT code, 3 runs (2 to 6 atoms): 6 to 1,215 s each on 4 vCPUs (AMD EPYC).", "single points in four functionals, with PBE0's charges and bond orders, in the DFT code, 3 runs (2 to 6 atoms): 10 to 195 s each on 4 vCPUs (AMD EPYC).", "PBE0 single points without and with spin–orbit coupling, in the DFT code, 5 runs (2 to 8 atoms): 3 to 27 s each on 4 vCPUs (AMD EPYC).", "CCSD(T) in a triple-zeta basis, and MP2 in a quadruple-zeta one, in the DFT code, 3 runs (5 to 8 atoms): 87 to 305 s each on 16 vCPUs (AMD EPYC).", "CCSD(T) in a triple-zeta basis, and MP2 in a quadruple-zeta one, in the DFT code, 2 runs (2 to 3 atoms): 3 s each on 4 vCPUs (AMD EPYC).", "search for the saddle point, with the learned potential OrbMol-v2 (8 atoms): 92 s on 4 vCPUs (AMD EPYC).", "PBE0-D3(BJ) saddle search and vibrations, in the DFT code (8 atoms): 936 s on 8 vCPUs (AMD EPYC)."]}